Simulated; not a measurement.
{"formula": "SrAl2H8", "space_group": "C2/m", "property": "relaxed structure and formation energy", "method": {"name": "r²SCAN", "program": "dft", "known_error": "On compounds other than oxides and halides in our tests, it missed measured formation enthalpies by 0.06 eV per atom and volumes by 1.6% on average. Its competing phases and elements may have used any of our builds. Put on one zero, their energies agreed within 0.13 meV per atom in nine of ten, but about one magnetic run in fifty ended in another state."}, "notes": ["A learned potential took the relaxation's first steps, and DFT finished it. No distortion of lower symmetry was looked for, except any that an order of spins or orbitals brings, so the crystal may be unstable against one.", "The hull is built from a list of measured and predicted phases of these elements, in the same method. Most of those were relaxed by a learned potential and then loosely by DFT, which in a few left the potential's cell as it was.", "The formation energy leaves out zero-point energy, which matters with so much hydrogen.", "A label such as H1 counts that element's sites, in the structure's order.", "The formation energy is relative to fcc Sr (ferromagnetic in r²SCAN, unlike the real metal; the moments lower that metal by about 8 meV per Sr atom), fcc Al and H₂ molecules.", "Our list of phases has no other structure of this formula, so none was compared.", "The gap in r²SCAN is typically 20 to 30% too narrow, by our tests."], "structure": {"cell": {"a": 12.306, "b": 4.904, "c": 4.646, "beta": 110.81}, "sites": [["Sr", "2a", 0, 0, 0], ["Al", "4i", 0.3447, 0, 0.3992], ["H", "4i", 0.2062, 0, 0.322], ["H", "4i", 0.4123, 0, 0.7727], ["H", "8j", 0.1124, 0.2302, 0.7259]], "relaxed_in": "r²SCAN", "before_relaxation": {"source": "a calculated one, made by putting other elements into a structure from the Materials Project or the Crystallography Open Database and relaxing it with the learned potential PET-OMat", "space_group": "C2/m", "cell": {"a": 12.52, "b": 4.923, "c": 4.615, "beta": 111.52}, "sites": [["Sr", "2a", 0, 0, 0], ["Al", "4i", 0.3461, 0, 0.4067], ["H", "4i", 0.2078, 0, 0.3167], ["H", "4i", 0.4112, 0, 0.7871], ["H", "8j", 0.1102, 0.2296, 0.7168]]}}, "values": {"formation_energy_eV_per_atom": -0.246, "energy_above_hull_meV_per_atom": 41, "cohesive_energy_eV_per_atom": 2.76, "band_gap_eV": 4.0, "gap_is_direct": false, "least_direct_gap_eV": 4.51, "density_g_per_cm3": 1.9, "volume_Å3_per_atom": 11.91, "magnetic_order": "none", "dimensions_of_bonding": 3, "is_polar": false, "nearest_neighbours_Å": {"Al–H": 1.61, "Sr–H": 2.44}, "neighbours": {"Sr": "10 H (2 at 2.44, 4 at 2.46 and 4 at 2.74 Å)", "Al": "4 H (3 at 1.61 and 1 at 1.64 Å) [AlH₄ tetrahedron, angles 106 to 112°]", "H1": "1 Al at 1.61 Å and 1 Sr at 2.44 Å", "H2": "1 Al at 1.64 Å and 2 Sr at 2.74 Å", "H3": "1 Al at 1.61 Å and 1 Sr at 2.46 Å"}, "shortest_distances_of_other_pairs_Å": {"Al–Al": 3.6, "Sr–Al": 3.7}, "lowest_mixture_of_other_formulas": [{"formula": "SrAlH5", "space_group": "P2_12_12_1", "share_of_atoms": 0.636, "formation_energy_eV_per_atom": -0.411, "structure_is_from": "the Materials Project"}, {"formula": "AlH3", "space_group": "R-3c", "share_of_atoms": 0.364, "formation_energy_eV_per_atom": -0.068, "structure_is_from": "the Materials Project"}], "energy_above_that_mixture_meV_per_atom": 41}, "notes_on_the_results": {"notes": ["Through its 10 H, Sr shares edges with 2 Sr, and corners with 10 Al. Through its 4 H, Al shares corners with 5 Sr.", "The SrAlH₅ in the mixture lies 8 meV per atom below a measured form, which is in space group Pbcm (COD 3000167).", "No moments survive from a start with parallel spins.", "The band gap is indirect, from a point near k = (0.17, 0.26, −0.22) to Γ. The least direct gap lies at a point near k = (0, 0.15, 0). Here k is in the reciprocal axes of the conventional cell."]}, "run_times": {"relaxation_and_ground_state": ["r²SCAN single point (11 atoms, 75 k-points, spin-polarised): 10 s on 4 vCPUs (Intel Xeon).", "r²SCAN relaxation (11 atoms, 75 k-points, 8 steps): 12 s on 4 vCPUs (Intel Xeon).", "r²SCAN relaxation (11 atoms, 336 k-points, 2 steps): 6 s on 16 vCPUs (Intel Xeon).", "r²SCAN single point with band energies, 4 runs (11 atoms, 75 k-points): from 9 s (bands at 30 k-points) to 13 s (bands at 137 k-points) on 4 vCPUs (Intel Xeon), summing to 44 s.", "Together these used 6.0 vCPU-minutes."]}}